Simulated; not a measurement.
{"formula": "Ca3Pt8Ge", "space_group": "R3m", "property": "electric field gradients and quadrupole couplings", "method": {"name": "r²SCAN", "program": "dft", "known_error": "These runs use's own PAW data, which differ from the ground state's."}, "notes": ["The gradients are for atoms at rest. Vzz is the tensor's principal value of largest size. A coupling is the size of eQVzz/h, for the isotope's tabulated quadrupole moment Q (Stone, IAEA, INDC(NDS)-0833, 2021). A site's number counts its element's sites in the structure's order.", "Spin–orbit coupling is left out, which can move the gradients at and beside Pt. In our tests it moved some heavy elements' by next to nothing, and Bi's in Bi₂Se₃ by over half."], "caution": "Some of these results are doubtful; see the notes after them.", "structure": {"cell": {"a": 5.413, "c": 26.495}, "sites": [["Ca", "3a", 0, 0, 0], ["Ca", "3a", 0, 0, 0.1321], ["Ca", "3a", 0, 0, 0.5208], ["Pt", "3a", 0, 0, 0.317], ["Pt", "3a", 0, 0, 0.8195], ["Pt", "9b", 0.164, 0.836, 0.4035], ["Pt", "9b", 0.1671, 0.8329, 0.9015], ["Ge", "3a", 0, 0, 0.6626]], "relaxed_in": "r²SCAN", "starting_structure": "a calculated one from the Alexandria database"}, "values": {"sites": {"Ca1": {"Vzz_1e21_V_per_m2": -0.23, "asymmetry": 0.0, "isotope": "43Ca", "quadrupole_coupling_size_MHz": 0.227, "highest_NQR_line_MHz": 0.049}, "Ca2": {"Vzz_1e21_V_per_m2": -0.18, "asymmetry": 0.0, "isotope": "43Ca", "quadrupole_coupling_size_MHz": 0.177, "highest_NQR_line_MHz": 0.038}, "Ca3": {"Vzz_1e21_V_per_m2": 2.17, "asymmetry": 0.0, "isotope": "43Ca", "quadrupole_coupling_size_MHz": 2.14, "highest_NQR_line_MHz": 0.458}, "Pt1": {"Vzz_1e21_V_per_m2": -26.9, "asymmetry": 0.0, "Vzz_axis": "along c"}, "Pt2": {"Vzz_1e21_V_per_m2": -25.8, "asymmetry": 0.0, "Vzz_axis": "along c"}, "Pt3": {"Vzz_1e21_V_per_m2": -25.8, "asymmetry": 0.14, "Vzz_axis": "at 69° to its shortest bond (to Ge)"}, "Pt4": {"Vzz_1e21_V_per_m2": -28.2, "asymmetry": 0.02, "Vzz_axis": "at 33° to its shortest bond (to Pt)"}, "Ge": {"Vzz_1e21_V_per_m2": -9.77, "asymmetry": 0.0, "isotope": "73Ge", "quadrupole_coupling_size_MHz": 46.3, "highest_NQR_line_MHz": 7.72}}}, "ground_state": {"method": "r²SCAN", "program": "dft", "energy_above_hull_meV_per_atom": 76, "magnetic_order": "none"}, "notes_on_the_results": {"notes": ["By Löwdin's projections in the DFT code, Pt1's d orbitals hold 9.03 electrons, and dxy + dx²−y² − (dxz + dyz)/2 − dz² is +0.13, with z along the axis of Vzz; Pt2's d orbitals hold 9.01 electrons, and dxy + dx²−y² − (dxz + dyz)/2 − dz² is +0.16, with z along the axis of Vzz; Pt4's d orbitals hold 9.02 electrons, and dxy + dx²−y² − (dxz + dyz)/2 − dz² is +0.20, with z along the axis of Vzz. These counts move charge from anions to cations, so they compare only between sites with like neighbours, and to about 0.03 electron. A positive imbalance makes Vzz more positive, but uneven p orbitals, which aren't counted, often outweigh it.", "The gradient at Pt1, Pt2, Pt3 and Pt4 is what is left of large parts that cancel.", "At Ca1, Ca2, Ca3 and Ge, a coarser mesh of k-points may change the gradient by up to a quarter, or by 0.04 × 10²¹ V/m² where it is small.", "We haven't compared a gradient at Pt1, Pt2, Pt3 and Pt4 with measurement, so the known error doesn't cover it."]}, "run_times": {"this_property": ["r²SCAN single point with electric field gradients (12 atoms, 864 k-points): 94 s on 4 vCPUs (Intel Xeon).", "r²SCAN single point with electric field gradients on a coarser k-mesh as a check (12 atoms, 500 k-points): 66 s on 4 vCPUs (Intel Xeon).", "r²SCAN single point (12 atoms, 500 k-points): 91 s on 4 vCPUs (Intel Xeon).", "Together these used 17 vCPU-minutes."]}}